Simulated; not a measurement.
{"material": "ErGa₂ on Cd₂SeTe(001)", "family": "metallic compounds on III–V and II–VI semiconductors", "design": {"semiconductor": "Cd2SeTe", "face": "(001)", "contact": "ErGa2"}, "name": "ErGa₂ on Cd₂SeTe(001)", "semiconductor": "Cd2SeTe", "semiconductor_face": "(001)", "contact": "ErGa2", "contact_structure": "relaxed from COD 1525485", "contact_space_group": "P6/mmm", "spin": "none, so any magnetic order is left out", "terminating_element": null, "segregated_element": null, "method": "Periodic cells of alternating semiconductor and contact, each with two interfaces and its own orientation of the contact, which takes the strain. The learned potential PET-MAD chose each cell's endings and arrangement. Our DFT code then relaxed all but the semiconductor's middle in r²SCAN (PAW, 480 eV). A barrier joins r²SCAN's Fermi level to the bulk's HSE06 band edges through the electrostatic potential in that middle, with spin–orbit coupling in the valence edge. It and the interface energy are means of the cell's two interfaces. The interface energy is against the bulk semiconductor and the strained contact, whose strain energy is the learned potential's, at the chemical potentials given, which are in the middle of any range that is left free, and against the pure element for any added atoms. That with no reservoir has each cell at the potentials that favour it least, of those that the two crystals allow with the difference between the two mixed elements held as given. A relaxation has settled once its forces are under 0.12 eV/Å and the next step promises under 0.03 eV, or once they are under 0.35 eV/Å and two steps have gained under 0.03 eV.", "check_against_measurements": {"summary": "This method failed its comparison with measurements on such contacts. Against 47 published barriers of cleanly laid contacts on III–V crystals, nearly all pure metals and two on an antimony-covered face, it was 0.30 eV off (root mean square), and 0.19 eV too low on average. The difference between two contacts on one crystal was 0.22 eV off, which is worse than the 0.17 eV of predicting none, though the difference between two semiconductors under one metal did beat that. These compounds, the ordered alloys and interface energies are unchecked. So these values are this method's, and aren't known to be a real contact's.", "properties": {}}, "known_limit": "Where our DFT code holds a lanthanide's 4f shell in the core, it uses pslibrary's PAW files with an added f projector. That projector was set by agreement with VASP, so a repeat in VASP isn't wholly independent.", "notes": ["the 4f electrons of Er are held in the core, as for a trivalent atom", "every interface is clean and at 0 K; the search lets the outer 3 to 4 Å of each crystal mix, which for a reactive metal can take up most or all of the contact, as that may be only 11 Å thick", "the search is short and can miss the lowest arrangement, and the barriers have no image lowering or band bending", "the k-mesh is shifted to leave out the zone's centre, so states at a band's very edge aren't sampled; a negative barrier means that the Fermi level lies in the band, and its size is rough", "VASP supplied the band edges' small steps from the k-mesh to the true extrema, and the spin–orbit shift", "the learned potential was given Y in place of Er", "the two mixed elements' chemical potentials differ as the energies of formation of CdSe and CdTe do, or as nearly as the contact allows", "Cd₂SeTe is an ordered crystal, which stands for the alloy with equal parts", "a parent compound's calculated gap is 0.2 to 0.4 eV too narrow, so this crystal's is probably narrower than the real alloy's", "the comparison with measurements above has no II–VI crystal; in a separate one, electron barriers on ZnS, ZnTe and CdTe were nearly 0.4 eV too low"], "caution": "Some of these results are doubtful; see the notes after them.", "electron_barrier_eV": -0.09, "hole_barrier_eV": 1.18, "hse06_band_gap_eV": 1.1, "interface_energy_J_per_m2": -0.24, "interface_energy_with_no_reservoir_J_per_m2": 0.85, "values_are": "means over the cells", "cells_without_a_result": 0, "barrier_standard_error_eV": 0.14, "barrier_standard_error_is": "from the 0.14 eV by which such a contact's cells usually scatter", "chemical_potentials_against_the_elements_eV": {"Cd": -0.55, "Se": -0.95, "Te": -0.55, "Er": -1.1, "Ga": -0.55}, "cells": [{"contact_face": "(10-10)", "contact_strains_percent": [-0.7, -3.0], "area_angstrom2": 81.0, "formula": "Cd32Er22Ga30Se20Te18", "electron_barrier_eV": -0.09, "hole_barrier_eV": 1.18, "interface_energy_J_per_m2": -0.24, "rough_electron_barriers_at_the_semiconductors_upper_and_lower_faces_from_the_field_in_its_middle_eV": [-0.19, 0.02], "depth_of_the_deepest_atom_whose_bonding_differs_from_the_bulks_angstrom": 4.6, "k_mesh": [4, 4, 1], "largest_force_eV_per_angstrom": 0.073, "relaxation_settled": true, "thickest_mixed_layer_angstrom": 2.4, "contact_atoms": 52, "contact_atoms_over_3.6_angstrom_from_the_semiconductors": 34, "structure_from_the_learned_potential": {"lattice_angstrom": [[9.0, 0.0, 0.0], [0.0, 9.002, 0.0], [-0.661, -1.835, 41.563]], "species": ["Ga", "Ga", "Ga", "Ga", "Ga", "Ga", "Ga", "Ga", "Ga", "Ga", "Er", "Er", "Er", "Er", "Er", "Se", "Te", "Cd", "Se", "Se", "Er", "Cd", "Se", "Cd", "Cd", "Te", "Te", "Te", "Te", "Cd", "Cd", "Cd", "Cd", "Se", "Se", "Se", "Se", "Cd", "Cd", "Cd", "Cd", "Te", "Te", "Te", "Te", "Cd", "Cd", "Cd", "Cd", "Se", "Se", "Se", "Se", "Cd", "Cd", "Cd", "Cd", "Te", "Te", "Te", "Te", "Cd", "Cd", "Cd", "Cd", "Se", "Se", "Se", "Se", "Cd", "Cd", "Cd", "Cd", "Te", "Te", "Te", "Te", "Cd", "Cd", "Cd", "Cd", "Er", "Se", "Se", "Se", "Se", "Te", "Er", "Er", "Er", "Er", "Er", "Ga", "Ga", "Ga", "Ga", "Ga", "Ga", "Ga", "Ga", "Ga", "Ga", "Er", "Er", "Er", "Er", "Er", "Ga", "Ga", "Ga", "Ga", "Ga", "Ga", "Ga", "Ga", "Ga", "Ga", "Er", "Er", "Er", "Er", "Er"], "cartesian_positions_angstrom": [[3.261, 4.667, -19.069], [5.122, 0.868, -19.074], [8.788, 2.696, -19.066], [6.901, 6.514, -19.087], [1.464, 8.262, -18.922], [7.859, 4.612, -18.032], [4.212, 2.782, -17.984], [2.318, 6.385, -17.637], [5.977, 8.154, -17.575], [0.628, 1.074, -17.435], [5.233, 5.409, -16.843], [6.869, 1.896, -16.785], [1.5, 3.765, -16.648], [3.308, 0.082, -16.638], [8.628, 7.461, -16.371], [7.764, 4.564, -15.57], [4.253, 2.765, -15.345], [2.966, 6.135, -14.979], [7.066, 0.157, -14.446], [1.743, 8.494, -14.232], [0.181, 1.723, -13.851], [5.333, 7.106, -13.844], [1.523, 4.275, -13.61], [1.871, 6.792, -11.895], [2.546, 2.754, -11.57], [4.472, 6.83, -11.036], [8.342, 6.724, -10.99], [5.112, 2.302, -11.029], [8.95, 2.127, -10.863], [4.515, 0.134, -9.318], [8.97, 4.598, -9.285], [4.598, 4.497, -9.305], [8.956, 8.787, -9.193], [6.707, 9.001, -7.756], [6.766, 4.505, -7.756], [2.256, -0.006, -7.847], [2.274, 4.504, -7.889], [6.75, 6.751, -6.324], [6.75, 2.25, -6.324], [2.25, 6.751, -6.324], [2.25, 2.25, -6.324], [0.0, 6.751, -4.631], [0.0, 2.25, -4.631], [4.5, 6.751, -4.631], [4.5, 2.25, -4.631], [0.0, 0.0, -2.94], [0.0, 4.501, -2.94], [4.5, 0.0, -2.94], [4.5, 4.501, -2.94], [6.75, 9.002, -1.47], [6.75, 4.501, -1.47], [2.25, 0.0, -1.47], [2.25, 4.501, -1.47], [6.75, 6.751, 0.0], [6.75, 2.25, 0.0], [2.25, 6.751, 0.0], [2.25, 2.25, 0.0], [0.0, 6.751, 1.693], [0.0, 2.25, 1.693], [4.5, 6.751, 1.693], [4.5, 2.25, 1.693], [0.0, 0.0, 3.384], [0.0, 4.501, 3.384], [4.5, 0.0, 3.384], [4.5, 4.501, 3.384], [6.75, 9.002, 4.854], [6.75, 4.501, 4.854], [2.25, 0.0, 4.854], [2.25, 4.501, 4.854], [6.75, 6.751, 6.324], [6.75, 2.25, 6.324], [2.25, 6.751, 6.324], [2.25, 2.25, 6.324], [0.009, 6.795, 8.137], [0.03, 2.174, 8.024], [4.48, 6.615, 7.999], [4.477, 2.15, 8.115], [5.471, 4.542, 9.662], [8.104, 4.549, 9.65], [4.672, 8.739, 9.746], [8.716, 8.969, 10.002], [2.193, 2.595, 10.285], [2.365, 0.045, 11.138], [6.532, 8.818, 11.591], [8.817, 2.792, 11.608], [4.14, 3.781, 11.83], [0.782, 6.322, 12.681], [5.4, 1.856, 13.736], [1.731, 0.084, 13.98], [7.107, 7.297, 13.975], [3.537, 5.438, 14.031], [-0.038, 3.678, 14.151], [4.419, 8.184, 14.928], [2.676, 2.731, 14.959], [8.018, 0.962, 14.952], [6.244, 4.555, 14.968], [0.857, 6.385, 15.335], [5.338, 6.374, 16.351], [3.578, 0.972, 16.359], [7.104, 2.732, 16.367], [8.885, 8.252, 16.415], [1.818, 4.489, 16.43], [4.462, 3.664, 17.58], [8.018, 5.438, 17.602], [6.227, 0.052, 17.585], [2.667, 7.295, 17.597], [0.843, 1.862, 17.599], [1.748, 4.592, 18.847], [5.329, 6.362, 18.794], [3.553, 0.973, 18.807], [-0.059, 8.14, 18.832], [7.134, 2.745, 18.811], [2.631, 2.756, 20.076], [6.253, 4.572, 20.06], [4.453, 8.167, 20.074], [0.834, 6.369, 20.154], [8.062, 0.964, 20.079], [5.351, 1.863, 21.29], [-0.042, 3.683, 21.279], [7.148, 7.274, 21.326], [3.523, 5.454, 21.32], [1.74, 0.036, 21.306]]}, "structure_relaxed_in_r2scan": {"lattice_angstrom": [[9.0, 0.0, 0.0], [0.0, 9.002, 0.0], [-0.655, -1.861, 41.431]], "species": ["Ga", "Ga", "Ga", "Ga", "Ga", "Ga", "Ga", "Ga", "Ga", "Ga", "Er", "Er", "Er", "Er", "Er", "Se", "Te", "Cd", "Se", "Se", "Er", "Cd", "Se", "Cd", "Cd", "Te", "Te", "Te", "Te", "Cd", "Cd", "Cd", "Cd", "Se", "Se", "Se", "Se", "Cd", "Cd", "Cd", "Cd", "Te", "Te", "Te", "Te", "Cd", "Cd", "Cd", "Cd", "Se", "Se", "Se", "Se", "Cd", "Cd", "Cd", "Cd", "Te", "Te", "Te", "Te", "Cd", "Cd", "Cd", "Cd", "Se", "Se", "Se", "Se", "Cd", "Cd", "Cd", "Cd", "Te", "Te", "Te", "Te", "Cd", "Cd", "Cd", "Cd", "Er", "Se", "Se", "Se", "Se", "Te", "Er", "Er", "Er", "Er", "Er", "Ga", "Ga", "Ga", "Ga", "Ga", "Ga", "Ga", "Ga", "Ga", "Ga", "Er", "Er", "Er", "Er", "Er", "Ga", "Ga", "Ga", "Ga", "Ga", "Ga", "Ga", "Ga", "Ga", "Ga", "Er", "Er", "Er", "Er", "Er"], "cartesian_positions_angstrom": [[3.254, 4.703, -19.02], [5.11, 0.881, -19.019], [8.761, 2.7, -19.01], [6.92, 6.554, -19.034], [1.467, 8.292, -18.87], [7.828, 4.622, -18.012], [4.226, 2.816, -17.969], [2.278, 6.388, -17.588], [5.932, 8.158, -17.519], [0.653, 1.117, -17.386], [5.234, 5.411, -16.853], [6.851, 1.913, -16.77], [1.489, 3.794, -16.654], [3.296, 0.12, -16.648], [8.61, 7.471, -16.429], [7.763, 4.62, -15.573], [4.237, 2.775, -15.342], [2.998, 6.096, -14.971], [7.102, 0.192, -14.447], [1.794, 8.472, -14.228], [0.251, 1.668, -13.93], [5.403, 7.068, -13.924], [1.457, 4.267, -13.631], [1.887, 6.807, -11.92], [2.548, 2.778, -11.656], [4.495, 6.81, -11.032], [8.366, 6.709, -10.962], [5.087, 2.29, -11.0], [8.941, 2.108, -10.92], [4.499, 0.103, -9.316], [8.974, 4.549, -9.298], [4.582, 4.495, -9.298], [8.956, 8.818, -9.209], [6.707, 9.0, -7.745], [6.768, 4.499, -7.746], [2.249, -0.006, -7.821], [2.267, 4.5, -7.862], [6.75, 6.751, -6.324], [6.75, 2.25, -6.324], [2.25, 6.751, -6.324], [2.25, 2.25, -6.324], [0.0, 6.751, -4.631], [0.0, 2.25, -4.631], [4.5, 6.751, -4.631], [4.5, 2.25, -4.631], [0.0, 0.0, -2.94], [0.0, 4.501, -2.94], [4.5, 0.0, -2.94], [4.5, 4.501, -2.94], [6.75, 9.002, -1.47], [6.75, 4.501, -1.47], [2.25, 0.0, -1.47], [2.25, 4.501, -1.47], [6.75, 6.751, 0.0], [6.75, 2.25, 0.0], [2.25, 6.751, 0.0], [2.25, 2.25, 0.0], [0.0, 6.751, 1.693], [0.0, 2.25, 1.693], [4.5, 6.751, 1.693], [4.5, 2.25, 1.693], [0.0, 0.0, 3.384], [0.0, 4.501, 3.384], [4.5, 0.0, 3.384], [4.5, 4.501, 3.384], [6.75, 9.002, 4.854], [6.75, 4.501, 4.854], [2.25, 0.0, 4.854], [2.25, 4.501, 4.854], [6.75, 6.751, 6.324], [6.75, 2.25, 6.324], [2.25, 6.751, 6.324], [2.25, 2.25, 6.324], [0.018, 6.84, 8.118], [0.037, 2.184, 8.01], [4.474, 6.602, 7.996], [4.473, 2.166, 8.111], [5.502, 4.518, 9.736], [8.12, 4.555, 9.617], [4.649, 8.742, 9.751], [8.711, 9.017, 10.048], [2.192, 2.586, 10.314], [2.344, 0.065, 11.156], [6.511, 8.85, 11.622], [8.877, 2.829, 11.622], [4.104, 3.75, 11.878], [0.779, 6.316, 12.72], [5.387, 1.868, 13.792], [1.741, 0.08, 14.0], [7.098, 7.327, 13.983], [3.542, 5.405, 14.078], [-0.042, 3.67, 14.178], [4.404, 8.163, 14.912], [2.647, 2.721, 14.962], [8.037, 0.965, 14.927], [6.268, 4.577, 14.96], [0.857, 6.381, 15.351], [5.338, 6.373, 16.347], [3.585, 0.969, 16.342], [7.101, 2.731, 16.348], [8.892, 8.265, 16.401], [1.801, 4.469, 16.425], [4.466, 3.659, 17.547], [8.023, 5.431, 17.598], [6.221, 0.058, 17.558], [2.668, 7.293, 17.584], [0.841, 1.862, 17.6], [1.77, 4.606, 18.816], [5.345, 6.366, 18.76], [3.56, 0.972, 18.772], [-0.071, 8.132, 18.794], [7.134, 2.741, 18.771], [2.615, 2.744, 20.031], [6.222, 4.548, 20.011], [4.453, 8.165, 20.026], [0.833, 6.37, 20.117], [8.077, 0.972, 20.039], [5.354, 1.852, 21.206], [-0.054, 3.692, 21.194], [7.142, 7.266, 21.233], [3.53, 5.458, 21.234], [1.751, 0.036, 21.217]]}}], "notes_on_the_results": {"notes": ["in cell 1 the two interfaces together are rich in the semiconductor's anions, as the search could choose among a face's endings and add atoms; a real contact with fewer to draw on could have another barrier", "at electron barriers under 0.14 eV the Fermi level is inside r²SCAN's own conduction band, whose electrons may hold the barrier up", "in its cell the two crystals have mixed, so the interface isn't abrupt: the barrier there is that of the mixed layer found, and not of the contact's own crystal and face, and the interface energy includes the heat of that reaction, as far as this thin cell and short search let it go", "the search could add or remove atoms at the chemical potentials given, as if from a reservoir, and the interface energy includes what that gained; had the two crystals been their only source, with pure elements left over or the alloy's proportions shifted, the same cells would give 0.85 J/m², or less if those elements reacted in turn", "along (001) this ordered alloy is a stack of pure planes, and the search tried only three of each face's four endings, so which parent compound's layer meets the contact, and a surplus of up to a plane, may come from that limit or from only a slight preference"]}, "run_times": ["structure search with the learned potential PET-MAD (122 atoms): 542 s on 16 vCPUs (Intel Xeon).", "r²SCAN relaxation in our DFT code (122 atoms): 277 s on 16 vCPUs (Intel Xeon).", "r²SCAN single point in our DFT code (122 atoms): 392 s on 60 vCPUs (AMD EPYC)."]}